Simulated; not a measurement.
{"formula": "Y2FePt4Si3", "space_group": "P-4m2", "property": "orbital make-up of the electronic states", "method": {"name": "r²SCAN, with Löwdin's projections of the states", "program": "our DFT code", "known_error": "In our tests on 61 crystals, our DFT code and VASP agreed within 0.05 eV on a centre and 1 point on a share nine times in ten, but another choice of orbitals often changes a share by 10 to 60% of itself, and typically moves a centre by 0.1 eV, or by 0.3 for an early metal's d and 0.7 for a metal's p."}, "notes": ["Our DFT code projects the states on free atoms' orbitals, made orthogonal by Löwdin's method, and our own script averages over energy, so counts and shares are approximate.", "A shell's centre is the mean energy of the middle 80% of its filled states, over all its element's atoms, and its marks are the means around their 10% and 90% points. Its count includes its share of the bonds, so a formally empty shell has one too.", "Energies are from the Fermi level, and states are counted down to −12 eV, or −17 for Y 4d and Si 3p. A shell may have gaps between its marks, so its centre is a mean and needn't be a level. Weight in a distant band can pull a mark far out, and the centre too.", "Densities of states are of both spins, and are converged to about 5%, except beside narrow peaks and in dips. Those at the Fermi level are averaged over about 0.1 eV, so beside a steep edge they take in its tail.", "The rest of the states lies in shells that aren't named, such as most elements' outer s, or in no orbital, as between the atoms. Most metals' empty p shells aren't projected on, so their neighbours' counts and shares take in part of that weight.", "The d shell of Y is wide enough to take in part of the neighbours' states, so its weight in the filled states and at the Fermi level can be too high.", "These states are calculated without spin–orbit coupling, which would split Pt 5d.", "The remaining notes are on the crystal's structure and ground state.", "r²SCAN puts the magnetic metals Cr, Fe and Co too low in energy beside many of their compounds, so one that has been made can seem unstable, most of all where that element is among its competing phases.", "r²SCAN can give a metal moments that are too large, or that the real one lacks, and can choose the wrong order."], "structure": {"cell": {"a": 4.148, "c": 10.009}, "sites": [["Y", "2g", 0, 0.5, 0.2457], ["Fe", "1a", 0, 0, 0], ["Pt", "1c", 0.5, 0.5, 0.5], ["Pt", "1d", 0, 0, 0.5], ["Pt", "2g", 0, 0.5, 0.8676], ["Si", "1b", 0.5, 0.5, 0], ["Si", "2g", 0, 0.5, 0.6343]], "relaxed_in": "r²SCAN", "starting_structure": "a calculated one from the Alexandria database"}, "values": {"filled_shells": {"Y 4d": {"electrons_per_atom": 2.1, "centre_eV": -2.81, "lower_mark_eV": -7.7, "upper_mark_eV": -0.4}, "Fe 3d": {"electrons_per_atom": 6.6, "centre_eV": -3.17, "lower_mark_eV": -5.4, "upper_mark_eV": -0.7}, "Pt 5d": {"electrons_per_atom": 9.0, "centre_eV": -4.41, "lower_mark_eV": -6.3, "upper_mark_eV": -2.2}, "Si 3p": {"electrons_per_atom": 3.0, "centre_eV": -4.17, "lower_mark_eV": -6.8, "upper_mark_eV": -0.7}}, "states_at_the_fermi_level_per_eV_per_atom": 0.34, "mean_states_per_eV_per_atom_in_ranges_from_the_fermi_level": {"−1.5 to 0 eV": 0.53, "−0.3 to 0 eV": 0.5, "0 to 0.3 eV": 0.39, "0 to 1.5 eV": 0.45}, "shares_at_the_fermi_level_percent": {"Pt 5d": 35, "Y 4d": 23, "Si 3p": 23, "Fe 3d": 7, "the rest": 12}, "states_at_the_fermi_level_per_eV_per_atom_of_its_element": {"Y 4d": 0.4, "Fe 3d": 0.23, "Pt 5d": 0.3, "Si 3p": 0.26}}, "ground_state": {"method": "r²SCAN", "program": "our DFT code", "energy_above_hull_meV_per_atom": 12, "magnetic_order": "antiferromagnetic"}, "notes_on_the_results": {"notes": ["Within 1.5 eV of the Fermi level the density of states, per eV and atom and averaged over about 0.1 eV, is highest (0.73) at the upper end of that range. Within 1.5 eV of the Fermi level it is lowest (0.34) at the Fermi level."]}, "run_times": {"this_property": ["Our DFT code, r²SCAN single point with density of states (20 atoms, 243 k-points, 1,024-point k-mesh for the density of states, spin-polarised): 67 s on 16 vCPUs (AMD EPYC)."]}}